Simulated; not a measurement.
{"formula": "Ge3O4", "space_group": "P4_2/mbc", "property": "point defect", "of": {"defect": "Cl on O's site", "site": ["O", "8g", 0.3318, 0.8318, 0.25]}, "method": {"name": "r²SCAN supercell at one k-point, searched from several starting structures in PBEsol, relaxed in VASP, given its energies by single points in our DFT code, corrected for its size, and set against HSE06's band edges", "program": "VASP 6.6.1 for the supercells' structures, with our DFT code for their energies, our DFT code for the band edges and the permittivity, and pydefect 0.10.1 for the correction", "known_error": "Twenty donors' levels were 0.15 eV from measured ones on average, but the seven deeper than 0.1 eV were 0.4 off and the worst 1.4; formation energies were 0.5 eV off for Schottky and Frenkel pairs, nearly all in halides, and a like calculation of neutral oxygen vacancies was 0.8 eV off. All those tests but the oxygen vacancies' had VASP's energies for the supercells, and not our DFT code's. The cells weren't relaxed again in our DFT code, which would usually change the energies only slightly. A capture's relaxation and emission peak are more sensitive to that."}, "notes": ["Charges from +1 to −1 were calculated, in a supercell of 56 atoms whose images lie 9.8 Å apart. There, at one mean-value k-point, away from Γ, VASP relaxed twelve defect structures with PBEsol, and then, with r²SCAN, the best at each charge that the defect held. A relaxation stops, often at its first step in the second functional, once it is predicted to gain under 4 meV more in the first or 8 meV in the second, and that gain is counted. One that runs out of steps may have up to 50 meV left. The size correction (after Kumagai and Oba) uses a static permittivity of 12.1 to 15.7 by axis. Of two sites it is on the one that is lowest at a charge of +1, by 0.45 eV in PBEsol. Its other charges were started only there, and on another site its levels may differ.", "The remaining notes are on the crystal's structure and ground state.", "The gap in r²SCAN is typically 20 to 30% too narrow, by our tests."], "caution": "Some of these results are doubtful; see the notes after them.", "structure": {"cell": {"a": 8.042, "c": 5.641}, "sites": [["Ge", "4d", 0, 0.5, 0.25], ["Ge", "8h", 0.1479, 0.1674, 0], ["O", "8g", 0.3318, 0.8318, 0.25], ["O", "8h", 0.1023, 0.6203, 0]], "relaxed_in": "r²SCAN", "starting_structure": "a guess, made by putting other elements into another crystal's structure, and relaxing or resizing it with learned potentials"}, "values": {"host_band_gap_eV": 3.18, "stable_charges": [1, 0, -1], "transition_levels": [{"charges": "+1/0", "above_valence_band_eV": 2.28, "below_conduction_band_eV": 0.9}, {"charges": "0/-1", "above_valence_band_eV": 2.54, "below_conduction_band_eV": 0.64}], "formation_energy_with_fermi_level_at_valence_band_top_eV": {"+1": 0.58, "0": 2.86, "-1": 5.4}, "formation_energy_with_fermi_level_in_mid_gap_eV": 2.17, "growth_for_these_energies": {"favours_the_defect": "most", "chemical_potentials_from_elements_at_0_K_eV": {"Cl": -1.37, "O": -2.73}, "in_equilibrium_with": ["the phases into which the crystal would decompose, in its place", "elemental Ge", "solid GeO₂ from the Materials Project", "solid GeCl₄ from the Materials Project"]}, "unpaired_electrons": {"+1": 0, "0": 1, "-1": 0}, "capture_of_a_carrier": {"charge_before": 0, "captures": "hole", "zero_phonon_line_eV": 2.28, "relaxation_energy_eV": 0.7, "mean_phonon_energy_meV": 40, "huang_rhys_factor": 17.3, "classical_barrier_to_nonradiative_capture_eV": 0.9, "emission_peak_if_radiative_eV": 1.58, "emission_width_at_300_K_eV": 0.49}}, "ground_state": {"method": "r²SCAN", "program": "our DFT code", "energy_above_hull_meV_per_atom": 100, "magnetic_order": "none"}, "notes_on_the_results": {"notes": ["Aligned by the mean electrostatic potential, HSE06's valence-band top lies 0.34 eV below r²SCAN's, and its conduction-band bottom 0.37 eV above r²SCAN's, whose gap is 2.47 eV with the supercell's settings. Unless it is said below, a deep level stays put while those edges move, so its depth changes by that edge's shift.", "The formation energies and levels are from single points in our DFT code with r²SCAN, at the same k-point, on the structures that VASP relaxed: the perfect cell's and the defect's at charges of +1, 0 and −1, and also as the trapped electron distorts it. The elements' energies are our DFT code's too, as the chemical potentials are. The structures, the spins, the orbitals that decide which states count and the relaxation that follows a capture are VASP's. So are r²SCAN's own gap and band edges above, and the energy by which the perfect crystal traps a carrier, which therefore compares only roughly with the energies here.", "At a charge of +1, it has 3 Ge at 2.38 to 2.43 Å and 4 O at 2.73 to 2.82 Å, where O had 3 Ge at 1.91 to 1.94 Å and 4 O at 2.62 to 2.88 Å, and lies 0.3 Å off the site. At a charge of 0, with one unpaired electron and 50% of the atoms' spin on one Ge, it has 3 Ge at 2.33 to 2.75 Å and 3 O at 2.77 Å, where O had 3 Ge at 1.91 to 1.94 Å and 3 O at 2.62 to 2.88 Å, and lies 0.5 Å off the site. At a charge of −1, it has 2 Ge at 2.31 to 2.41 Å and 3 O at 2.79 Å, where O had 3 Ge at 1.91 to 1.94 Å and 3 O at 2.62 to 2.88 Å (of which 1 Ge is now 2.93 Å away), and lies 0.6 Å off the site.", "These energies put the crystal 100 meV per atom above its competing phases of other formulas, so it is taken as level with them, which narrows the chemical potentials' range or fixes them.", "At a charge of 0 the defect can capture a hole from the valence-band top, which frees 2.28 eV. The atoms then move, by 4.1 amu^½ Å in mass-weighted distance, and give 0.70 eV to phonons, so the emission peaks at 1.58 eV. Of that relaxation, 0.24 eV is the correction for the cell's size, mostly for the ions' polarisation beyond it. The motion and its forces are only those within the cell. By the forces that set off that motion, the phonons' mean energy is 40 meV, and so the Huang–Rhys factor is 17. That makes the band 0.39 eV wide at half its height in the cold, and 0.49 eV at 300 K. The two states' parabolas cross 0.90 eV up, which is the classical barrier to capture without light. Any error in HSE06's gap passes into these energies. Stiff modes rule the phonons' mean energy, so the Huang–Rhys factor is a lower bound. The hole is taken from its band's edge, though by this method it first traps itself in this crystal, by perhaps 0.28 eV, which would lower the zero-phonon line by as much. In our tests in GaN, this method's emission peaks were 0.15 to 0.9 eV too low.", "Cl₂ and O₂ are taken as no richer than at 1000 K and 1 bar, and all else is at 0 K. No growth is in equilibrium with so unstable a crystal. Its own atoms' chemical potentials are on average 0.10 eV higher than those that are used, and one element's may be many times that, which would shift the formation energies, but not the levels. The supercell's shape and volume were held, and the strain around this Cl reaches its images, so the formation energies may be too high or too low.", "Only the nearest neighbours are listed, so longer bonds may be left out. HSE06 often makes so wide a gap too narrow, by a few tenths of an eV or, in the widest, by over 2 eV, so levels may lie further from one edge or both than is given, and one just inside the true gap may be missed. The edges' error also passes into the formation energies of charged states, and of those with a shallow or localised carrier.", "The remaining notes are on the crystal's structure and ground state.", "Learned potentials relaxed some other structures of this formula and put them higher, and DFT didn't calculate them, so one may still be lower."]}, "run_times": {"this_property": ["Our DFT code, r²SCAN single point (28 atoms, 24 k-points): 11 s on 4 vCPUs (AMD EPYC).", "Our DFT code, HSE06 single point with band energies (28 atoms, 36 k-points, bands at 1 k-point): 1.9 min on 16 vCPUs (AMD EPYC).", "Our DFT code, r²SCAN single point with band energies (28 atoms, 54 k-points, bands at 4 k-points): 18 s on 4 vCPUs (AMD EPYC).", "Our DFT code, r²SCAN DFPT Γ-point phonons, permittivity and Born charges with their ground state (28 atoms, 48 k-points, further k-points of its own for the field's response): 1.8 min on 16 vCPUs (AMD EPYC).", "pydefect, finite-size charge corrections, 18 runs: 2 s each on 4 vCPUs (AMD EPYC), summing to 36 s.", "Our DFT code, r²SCAN single point, 5 runs (56 atoms, 1 k-point): from 15 s (charged cell) to 33 s (spin-polarised) on 4 vCPUs (Intel Xeon), summing to 1.9 min.", "Our DFT code, r²SCAN single point with band energies (28 atoms, 54 k-points, bands at 12 k-points): 22 s on 4 vCPUs (Intel Xeon).", "Its runs, timed or not, include those on the perfect crystal, and any on an element, but not those behind its hull of competing phases."]}}